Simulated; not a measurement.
{"title": "A matched pair for the selective deposition of Mo: Mo(PhEt)₂, with no inhibitor, on Mo(110) and on AlN", "precursor": "Mo(PhEt)₂ [bis(ethylbenzene)molybdenum]", "co-reactant": "H₂ [hydrogen]", "series": ["Selective deposition: each precursor, with no inhibitor, on two surfaces. The first is bare Mo(110), and the second is AlN(0001), with NH₂ on three in four of the top Al atoms and NH₃ on the rest", "Selective deposition: Mo(PhEt)₂ [bis(ethylbenzene)molybdenum], with no inhibitor, on two surfaces. The first is bare Mo(110), and the second is each member in turn"], "method": "Plane-wave PAW DFT, on periodic slabs. Learned potentials quenched any glass and proposed the poses and paths, and r²SCAN+rVV10 refined the lowest, so it gives the structures, bond lengths and charges. The other functionals' energies are single points on those structures, with hybrids only where the slab has a gap. A lower pose or path may exist, and only a few sorts of first reaction were searched.", "known_errors": "Such calculations failed our test of whether they predict a measured selectivity. A kinetic rule, which we fixed beforehand, turned their energies into a call of growth on one surface, on the other, or with no selectivity. It was right for 22 of 50 published cases (44%), where always saying “no selectivity” is right for 25. Of the 25 selective cases it got 6 and had 3 backwards, and it called 9 of the other 25 selective. Where all the functionals agreed it was right for 19 of 38. On 24 further cases it got 11, as does that same guess. This tests the slabs, the energies and that rule together, and says nothing of any one energy's accuracy. The simpler comparisons of rates that are given here weren't tested themselves, and neither they nor the methods' agreement should be read as a forecast of whether or where a film grows. Each surface is one small, ideal patch, which is taken to stay as it is. A rate is that of the most reactive site that was found, however scarce, so a face with few such sites can seem as reactive as one with many. Steps, grain boundaries, dirt, later reactions, the precursor's decomposition in the gas and the growth of nuclei are left out, so a ratio of first steps' rates isn't a film's selectivity. This method's transition states missed our check against measurements: r²SCAN+rVV10 put 18 of 19, mostly of small molecules on silicon and metals, lower against the gas than experiments do, and was off by 0.38 eV on average (76% of their mean size, or 3.7 decades in a rate at 250 °C), and rev-vdW-DF2 by 0.30 eV (59%). A second check judged r²SCAN+rVV10's mean errors by pass marks that we fixed beforehand. Its measurements are mostly of small molecules, and its desorptions mostly of weakly bound ones, near 200 K. The 55 free-energy barriers to desorption from metals were 22% off, mostly too high, which passes, but is no better than guessing one value for all (rev-vdW-DF2 was 30% off, mostly too low, and misses). Without Au and Ag r²SCAN+rVV10's error is 32%, which would miss. The 31 on bare oxides and graphite were 18% off, which passes (rev-vdW-DF2 was 29% off, and misses). The 20 prefactors of desorption were 1.5 decades off, mostly too high, which only just passes, but is no better than guessing one value for all. The 16 free-energy barriers to a first reaction on metals were 26% off, mostly too low, which misses (rev-vdW-DF2 was 26% off, mostly too low, and misses). The 14 free-energy barriers to a layer's decomposition on metals were 51% off, mostly too high, which misses, and is no better than guessing one value for all (rev-vdW-DF2 was 50% off, and misses). The worst was four times too high, in a perfect layer that left its fragments no free site, and 3 more layers gave no value. The 10 chances that a precursor reacts at a collision were 4.2 decades off, too high in 8, which misses, and is no better than guessing one value for all (rev-vdW-DF2 was 4.0 decades off, too high in 8, and misses). About half of those references are our estimates from the dose that saturates a face, whereas the calculation is for its best site. The 12 chances that H₂ or CH₄ reacts at a collision with a metal were 1.6 decades off, too high in 12, which passes (rev-vdW-DF2 was 1.0 decades off, too high in 10, and passes). The 43 full layers' densities were 27% off, which misses. On metals the outcome was right for 42 of 43 molecules that react on heating, and 18 of 27 that leave whole, which misses. Another 5 of its slowest cases hadn't ended. No rate was checked for a precursor of Mo, Ru or Hf, on a native oxide, or for any precursor on a layer.", "definitions": "Energies are electronic ones, in eV, with no zero-point term. A binding energy, a top and a reaction energy count from the surface and the molecule apart, and are negative where they lie lower. A reaction's top is its highest saddle, or what stands in for one, and its products may lie higher still. Its barrier is that top above the whole molecule's bound state, as it's given. No barrier was searched between that state and the gas or a path's start, so the desorption barrier is taken as the binding's size. A reaction's values are those of the site where its path was followed, and its product may lie lower at another. A table of the fastest reaction's rates takes each method's own fastest at each temperature. A star marks what is bound to the surface, and ·H a molecule or ligand that has taken up a hydrogen.", "rates": {"about": "Rates are by transition-state theory, from each named method's energies on r²SCAN+rVV10's structures, with a value for each temperature. The spread is the range of the methods' logarithms. rev-vdW-DF2 and optB88-vdW are close kin, so their agreement shows little. Gases are ideal, with their translation, rigid rotation, symmetry number and spin. Calculated vibrations are r²SCAN+rVV10's harmonic ones, of the whole molecule and of the surface's light atoms that it engages. A small imaginary one counts as real, and any under 50 cm⁻¹ is raised to that. Estimated vibrations come from a rule of ours, which turns a gas's rigid motions into soft vibrations and is fitted to calculated ones, so their prefactors are only typical ones. On 919 calculated states, most of them outside that fit, it misses the free energy's thermal part by 12% on average (about 13-fold in a rate at 280 °C), and by far more with bulky ligands, so it's shifted to match a like calculated state where there is one. Where H₂ meets a precursor's fragment, the estimate for a top or an added product is instead the median of the like calculated ones, which misses those by 7% on average. Every site is taken to cover 0.2 nm², to match the calculated one, to ignore its neighbours and to trap each molecule that strikes it while it's empty. Desorption follows from that by detailed balance. “At once” marks a constant over kT/h, about 10¹³ s⁻¹, where this theory fails and no spread is given. A reaction's rate is how fast an unreacted site is converted for good, if that were its only reaction. A product can fall back until its by-product leaves, or until a further step uses it up, which is assumed to take a second. Only the time that a site spends unreacted is counted, so a rate can exceed that step's. An H atom that splits off an arriving molecule on a metal is assumed not to return. The rate includes the wait for a molecule, so it can't exceed the collisions, and methods that all reach that limit may still differ on the barrier. Tunnelling, other conformers and a weakly bound molecule's free gliding are left out, so the spread isn't the whole error. These are single steps on an ideal face, and not rates of growth.", "celsius": [150, 250, 350], "pressures_Pa": {"precursor": 10, "co-reactant": 100}}, "surfaces": {"Mo(110)": {"is": "bare Mo(110)", "work_function_eV": {"r²SCAN+rVV10": 4.74}}, "AlN": {"is": "AlN(0001), with NH₂ on three in four of the top Al atoms and NH₃ on the rest", "note": "The slab is undoped, so the field of the crystal's spontaneous polarisation isn't screened by carriers. Its lowest empty level lies at its back, which narrows its gap and can take an adsorbate's electron.", "slab's_band_edges_from_the_vacuum_eV": {"r²SCAN+rVV10": {"highest_filled": -5.23, "lowest_empty": -2.34}, "HSE06-D3(BJ)": {"highest_filled": -5.87, "lowest_empty": -2.4}}}}, "precursor_on_the_clean_surfaces": {"AlN": {"cell": "1.00 nm², 144 atoms before the gas, 1×1 k-points and 510 eV", "whole_molecule": {"held_by": "no bond or hydrogen bond, going by distances", "shortest_distances_Å": {"its H to the face's H": 2.07}, "bader_charge_of_the_bound_molecule_e": -0.02, "binding_energy_eV": {"r²SCAN+rVV10": -0.91, "rev-vdW-DF2": -0.8, "optB88-vdW": -1.15, "HSE06-D3(BJ)": -0.97, "spread": "0.35 eV (38%)"}, "vibrations": "calculated", "desorption": {"log10_prefactor_per_second_at_250_C": 17.9, "log10_rate_constant_per_second": {"r²SCAN+rVV10": [8.3, 10.1, 11.4], "rev-vdW-DF2": [9.6, 11.2, 12.3], "optB88-vdW": [5.4, 7.8, 9.4], "HSE06-D3(BJ)": [7.6, 9.6, 10.9], "spread": [4.2, 3.4, 2.9]}}}, "fastest_reaction_by_r²SCAN+rVV10_at_250_C": {"equation": "Mo(PhEt)₂ → Mo(PhEt)* + PhEt", "doubts": ["Its top is the highest structure on the lowest way through all that DFT's search calculated, and may be no true saddle.", "Some of these results are doubtful; see the notes after them."], "sort": "loss of its PhEt to the gas", "lengths_at_its_top_Å": {"Mo–C, parting": 4.16, "Mo–N, forming": 2.61}, "reaction_energy_with_the_by_product_in_the_gas_eV": {"r²SCAN+rVV10": 1.02, "rev-vdW-DF2": 1.03, "optB88-vdW": 0.84, "HSE06-D3(BJ)": 1.0, "spread": "0.19 eV (19%)"}, "vibrations": "calculated", "log10_prefactor_per_second_at_250_C": 13.0, "notes_on_the_results": {"doubts": ["An approximate top stands in for its transition state, so its rate is rough.", "A stretch of that way, between two like minima, has no located saddle, and a higher one may lie there."]}}}}, "co_reactant_on_the_clean_surface": {"Mo(110)": {"cell": "1.12 nm², 64 atoms before the gas, 3×3 k-points and 510 eV", "whole_molecule": {"held_by": "2 bonds between its H and the face's Mo", "shortest_distances_Å": {"its H to the face's Mo": 1.88}, "its_most_stretched_bond": "H–H, by 17%", "bader_charge_of_the_bound_molecule_e": -0.17, "binding_energy_eV": {"r²SCAN+rVV10": -0.5, "rev-vdW-DF2": -0.4, "optB88-vdW": -0.35, "spread": "0.15 eV (30%)"}, "vibrations": "calculated", "desorption": {"log10_prefactor_per_second_at_250_C": 14.5, "log10_rate_constant_per_second": {"r²SCAN+rVV10": [9.2, 10.2, 10.9], "rev-vdW-DF2": [10.3, 11.1, 11.7], "optB88-vdW": [10.9, 11.6, 12.1], "spread": [1.7, 1.4, 1.2]}}}, "fastest_reaction_by_r²SCAN+rVV10_at_250_C": {"equation": "H₂ → H* + H*", "sort": "scission of its H–H bond", "lengths_at_its_top_Å": {"H–H, parting": 1.06}, "bader_charge_of_the_gas's_atoms_at_its_end_e": -0.98, "barrier_eV": {"r²SCAN+rVV10": 0.05, "rev-vdW-DF2": 0.07, "optB88-vdW": 0.08, "spread": "0.03 eV"}, "top_eV": {"r²SCAN+rVV10": -0.45, "rev-vdW-DF2": -0.34, "optB88-vdW": -0.27, "spread": "0.18 eV (40%)"}, "reaction_energy_eV": {"r²SCAN+rVV10": -1.62, "rev-vdW-DF2": -1.41, "optB88-vdW": -1.33, "spread": "0.29 eV (18%)"}, "vibrations": "calculated"}, "log10_rate_of_the_fastest_reaction_per_site_per_second": {"r²SCAN+rVV10": [6.3, 6.2, 6.2], "rev-vdW-DF2": [6.3, 6.2, 6.1], "optB88-vdW": [6.2, 6.2, 6.1], "spread": [0.1, 0.0, 0.1]}}}, "co_reactant_on_what_the_precursor_leaves_at_250_C": {"AlN": {"the_fragment": "It's the product of Mo(PhEt)₂ → Mo(PhEt)* + PhEt. The fragment is taken as given. By r²SCAN+rVV10 at 250 °C and 10 Pa it forms at 10^-13.8 s⁻¹ for each site. That first reaction has doubts of its own. An atom that is called the face's may be the fragment's.", "cell": "1.00 nm², 163 atoms before the gas, 1×1 k-points and 510 eV", "doubts": ["Some of these results are doubtful; see the notes after them."], "whole_molecule": {"held_by": "no bond or hydrogen bond, going by distances", "shortest_distances_Å": {"its H to the face's H": 2.54}, "bader_charge_of_the_bound_molecule_e": 0.0, "binding_energy_eV": {"r²SCAN+rVV10": -0.08, "rev-vdW-DF2": -0.08, "optB88-vdW": -0.11, "HSE06-D3(BJ)": -0.09, "spread": "0.03 eV"}, "vibrations": "calculated", "desorption": {"log10_prefactor_per_second_at_250_C": 12.0, "log10_rate_constant_per_second": {"r²SCAN+rVV10": [12.2, 12.2, 12.1], "rev-vdW-DF2": [12.2, 12.2, 12.1], "optB88-vdW": [11.8, 11.9, 11.9], "HSE06-D3(BJ)": [12.0, 12.1, 12.0], "spread": [0.4, 0.3, 0.2]}}}, "fastest_reaction_by_r²SCAN+rVV10_at_250_C": {"equation": "Mo(PhEt)* + H₂ → Mo(H₂)* + PhEt, with the co-reactant's H–H bond parted", "doubts": ["Some of these results are doubtful; see the notes after them."], "sort": "displacement of the fragment's PhEt", "lengths_at_its_top_Å": {"Mo–C, parting": 2.85, "Mo–H, forming": 1.68}, "reaction_energy_with_the_by_product_in_the_gas_eV": {"r²SCAN+rVV10": 1.66, "rev-vdW-DF2": 2.19, "optB88-vdW": 2.11, "HSE06-D3(BJ)": 1.53, "spread": "0.66 eV (40%)"}, "vibrations": "calculated and estimated", "log10_prefactor_per_second_at_250_C": 10.4, "notes_on_the_results": {"doubts": ["A constrained structure stands in for its transition state, so its rate is rough."]}}, "other_reactions": [{"equation": "Mo(PhEt)* + H₂ → MoH(PhEt·H)*", "doubts": ["Some of these results are doubtful; see the notes after them."], "notes_on_the_results": {"doubts": ["At 250 °C its product mostly falls back.", "Its path passes through a reacted state 0.5 eV below its product in r²SCAN+rVV10, in which the new bonds aren't yet those of the equation. The reaction may stop there, and that earlier step has no rate of its own here."]}}], "notes_on_the_results": {"doubts": ["The program warned of the electronic state or energy of the bound molecule (density in vacuum)."]}}}, "comparison": {"about": "These are calculated steps on ideal slabs, and no forecast of whether or where a film grows, even where the methods agree. A rule that we built on such steps called 22 of 50 published cases of selective deposition rightly (44%), where always saying “no selectivity” gets 25. What follows comes from the same states as the rates above. The precursor's uptake is how often an empty site gains it for at least a second. Where the bound molecule stays that long, every collision is assumed to count, less any that a calculated saddle before that state turns back. Otherwise it's the collisions times the chance of its likeliest reaction that leaves its central atom there. It has a range where a product can fall back or carry that atom off, or where the whole molecule, if it ignored its neighbours, would fill most sites but leaves within a second, as the further step that uses that state up takes a second or no time. Where r²SCAN+rVV10 has a by-product leave within that second, its calculated exit is the further step, and gives no range.", "log10_of_the_precursor's_uptake_on_Mo(110)_over_that_on_AlN": {"r²SCAN+rVV10": [21.0, 18.0, 15.8], "rev-vdW-DF2": [22.5, 19.2, 16.9], "optB88-vdW": [17.4, 15.0, 13.4], "spread": [5.1, 4.2, 3.5]}, "at_250_C": "By r²SCAN+rVV10, on Mo(110) the precursor binds by 4.0 eV and stays, and is assumed to be taken up at every collision, which is an upper limit, as any barrier on its way in is left out. On Mo(110) its bound state already has a bond far longer than in the gas, and so is partly reacted. On AlN the precursor is taken up by reacting (Mo(PhEt)₂ → Mo(PhEt)* + PhEt), at under 10^-10 s⁻¹. On AlN the top is approximate, so the rate is rough. On AlN part of that reaction's way has no calculated top, so the rate may be too high. On AlN that reaction may have an easier way than the one that is given, so the rate may be too low. Its calculated uptake is at least tenfold faster on Mo(110) by all 3 methods."}, "run_times": {"about": "Measured hours of all the calculations that this pair draws on, most of which other records share. A card is a GPU.", "programs": ["dft", "dft", "PET-MAD-S 1.6.0", "simple-dftd3 1.7"], "r²SCAN+rVV10": {"core_hours": 1045.21}, "rev-vdW-DF2": {"core_hours": 49.84}, "optB88-vdW": {"core_hours": 45.98}, "HSE06-D3(BJ)": {"core_hours": 48.62, "card_hours": 0.01}, "searches, and other runs": {"core_hours": 407.37, "card_hours": 0.27}}}